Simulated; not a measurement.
{"formula": "CuCoCrO4", "space_group": "P4_122", "property": "relaxed structure and formation energy", "method": {"name": "r²SCAN+U (U = 2.3 eV on Co and 1 eV on Cr)", "program": "dft", "known_error": "On oxides and halides with a U in our tests, it missed measured formation enthalpies by 0.03 eV per atom and volumes by 1% on average. Its competing phases and elements may have used any of our builds. Put on one zero, their energies agreed within 0.13 meV per atom in nine of ten, but about one magnetic run in fifty ended in another state."}, "notes": ["A learned potential took the relaxation's first steps, and DFT finished it. No distortion of lower symmetry was looked for, except any that an order of spins or orbitals brings, so the crystal may be unstable against one.", "The hull is built from a list of measured and predicted phases of these elements, in the same method. Most of those were relaxed by a learned potential and then loosely by DFT, which in a few left the potential's cell as it was.", "The energies of the metals with a U, and of O₂, F₂ and Cl₂, each have a shift that is fitted to measured formation enthalpies.", "A label such as O1 counts that element's sites, in the structure's order.", "The formation energy is relative to fcc Cu, Co's fitted energy, Cr's fitted energy and O₂'s fitted energy.", "Our list of phases has no other structure of this formula, so none was compared.", "r²SCAN binds monovalent Cu in oxides too weakly against divalent Cu and the metal, by about 0.1 eV for each Cu atom in our test against measurement. So it makes Cu₂O unstable against CuO and Cu, though the real one is stable.", "r²SCAN+U can choose the wrong magnetic order, or give one to a crystal that really has none."], "caution": "Some of these results are doubtful; see the notes after them.", "structure": {"cell": {"a": 5.944, "c": 7.651}, "sites": [["Cu", "4c", 0.2475, 0.2475, 0.375], ["Co", "4a", 0, 0.2453, 0], ["Cr", "4b", 0.5, 0.2431, 0], ["O", "8d", 0.034, 0.2432, 0.751], ["O", "8d", 0.2447, 0.4589, 0.0054]], "relaxed_in": "r²SCAN+U (U = 2.3 eV on Co and 1 eV on Cr)", "before_relaxation": {"source": "a calculated one from the Open Quantum Materials Database", "space_group": "P4_122", "cell": {"a": 5.925, "c": 7.793}, "sites": [["Cu", "4c", 0.2487, 0.2487, 0.375], ["Co", "4a", 0, 0.243, 0], ["Cr", "4b", 0.5, 0.2411, 0], ["O", "8d", 0.0286, 0.2409, 0.7539], ["O", "8d", 0.243, 0.46, 0.0045]]}}, "values": {"formation_energy_eV_per_atom": -1.507, "energy_above_hull_meV_per_atom": 39, "band_gap_eV": 0.21, "gap_is_direct": false, "least_direct_gap_eV": 0.3, "density_g_per_cm3": 5.86, "volume_Å3_per_atom": 9.66, "magnetic_order": "ferrimagnetic", "kind_of_order_is_decided_in_this_method": false, "net_moment_μB_per_formula_unit": 2.0, "dimensions_of_bonding": 3, "is_polar": false, "nearest_neighbours_Å": {"Co–O": 1.92, "Cu–O": 1.93, "Cr–O": 1.97}, "neighbours": {"Cu": "4 O (2 at 1.93 and 2 at 1.97 Å) [CuO₄ tetrahedron, angles 103 to 122°]", "Co": "6 O (4 at 1.92 and 2 at 1.93 Å) [CoO₆ octahedron, angles 82 to 98°]", "Cr": "6 O (4 at 1.97 and 2 at 1.99 Å) [CrO₆ octahedron, angles 79 to 102°]", "O1": "2 Co at 1.92 Å, 1 Cu at 1.93 Å and 1 Cr at 1.97 Å", "O2": "1 Co at 1.93 Å, 2 Cr at 1.97 and 1.99 Å and 1 Cu at 1.97 Å"}, "shortest_distances_of_other_pairs_Å": {"Co–Co": 2.81, "Co–Cr": 2.84, "Cr–Cr": 2.89, "Cu–Co": 3.22, "Cu–Cr": 3.24, "Cu–Cu": 3.51}, "lowest_mixture_of_other_formulas": [{"formula": "CuO", "space_group": "C2/c", "share_of_atoms": 0.286, "formation_energy_eV_per_atom": -0.845, "structure_is_from": "the Materials Project"}, {"formula": "CoCr2O4", "space_group": "Fd-3m", "share_of_atoms": 0.25, "formation_energy_eV_per_atom": -2.13, "structure_is_from": "the Materials Project"}, {"formula": "Co3O4", "space_group": "Fd-3m", "share_of_atoms": 0.25, "formation_energy_eV_per_atom": -1.309, "structure_is_from": "the Materials Project"}, {"formula": "CrO2", "space_group": "P4_2/mnm", "share_of_atoms": 0.214, "formation_energy_eV_per_atom": -2.077, "structure_is_from": "the Materials Project"}], "energy_above_that_mixture_meV_per_atom": 39}, "notes_on_the_results": {"notes": ["One compound that might be among its lowest competing phases, Cu₅Co₁₉O₃₂ (structure by analogy, space group R3m, with 56 atoms in its primitive cell), went uncalculated, so the energy above the hull may be too low.", "Through its 4 O, Cu shares corners with 6 Co and 6 Cr. Through its 6 O, Co shares edges with 2 Co and 4 Cr, and corners with 6 Cu. Through its 6 O, Cr shares edges with 4 Co and 2 Cr, and corners with 6 Cu.", "The magnetic order is undecided, since the states that were compared may fill their orbitals differently.", "Occupations of the d shells' natural orbitals, out of 1 for each spin, with U = 2.3 eV on Co and 1 eV on Cr: Co, majority 0.99 × 2, 0.98, 0.35 × 2 and minority 1.00, 0.99 × 2, 0.32, 0.31; Cr, majority 0.97 × 2, 0.94, 0.33, 0.32 and minority 0.25, 0.24, 0.10, 0.09, 0.08.", "The electrons with a U may settle in several states, and this is the lowest that a search found in this cell.", "The band gap is indirect, from a point near k = (0.36, 0.36, 0.28) to Γ. Both edges of the gap belong to the majority spin. The least direct gap within one spin lies at a point near k = (0.2, 0.2, 0.01). Here k is in the reciprocal axes of the conventional cell.", "The crystal has moments on Cu, which has no U, and in our tests on such compounds so narrow a gap in r²SCAN+U was typically a seventh of HSE06's."]}, "run_times": {"relaxation_and_ground_state": ["The learned potential PET-OMat, first guess at the structure, which DFT may not use (28 atoms): 9 s on 4 vCPUs (AMD EPYC).", "r²SCAN+U single point, 4 runs (28 atoms, spin-polarised): from 34 s (96 k-points, light settings) to 3.2 min (36 k-points) on 16 vCPUs (AMD EPYC), summing to 7.0 min.", "r²SCAN+U single point, 4 runs (28 atoms, spin-polarised): from 75 s (64 k-points, light settings) to 5.2 min (36 k-points) on 4 vCPUs (AMD EPYC), summing to 14 min.", "r²SCAN+U search for the lowest filling of the orbitals, 3 runs (28 atoms, 8 k-points, spin-polarised, light settings): 44 s to 14 min each on 4 vCPUs (AMD EPYC), summing to 24 min.", "r²SCAN+U single point, 12 runs (28 atoms): from 22 s (64 k-points, light settings) to 5.0 min (36 k-points, spin-polarised) on 4 vCPUs (AMD EPYC), summing to 25 min.", "r²SCAN+U single point, 47 runs (spin-polarised): from 21 s (28 atoms, 96 k-points, light settings) to 4.3 min (56 atoms, 96 k-points) on 16 vCPUs (AMD EPYC), summing to 46 min.", "r²SCAN+U relaxation, 8 runs (spin-polarised): from 67 s (28 atoms, 64 k-points, 6 steps) to 4.0 min (28 atoms, 72 k-points, 8 steps) on 16 vCPUs (AMD EPYC), summing to 16 min.", "r²SCAN+U single point with band energies, 3 runs (28 atoms, 150 k-points, spin-polarised): from 56 s (bands at 35 k-points) to 2.4 min (bands at 172 k-points) on 16 vCPUs (AMD EPYC), summing to 4.6 min.", "Together these used 24 vCPU-hours."]}}